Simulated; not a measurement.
{"film": "amorphous Sc₂O₃", "guest": "Mn", "charge": "+2", "method": "Plane-wave PAW DFT in our DFT code, at Γ, in fixed periodic cells with one added atom of the guest. Many starts were proposed by a learned potential, and r²SCAN found every structure here, with a cutoff of 330 eV, coarse grids and a held total spin. Energies are single points at those structures, with a free spin and the program's search for lower electronic states, in r²SCAN, r²SCAN+rVV10 and PBEsol at 570 eV, and in HSE06 and DD-PBE0 at 510 eV. (The cutoffs are smooth, and the program's warnings quote their upper ends, 10% higher.) Another method may prefer another site, spin or path than r²SCAN's. DD-PBE0 is PBE0 with 1/ε∞ of exact exchange, here 0.23. A full shell with a wide gap was tested for a magnetic state only in r²SCAN. There is no spin–orbit coupling, and no thermal or zero-point term. A cell's highest filled and lowest empty Kohn–Sham levels are given where they lie at the guest, shifted for its images, which can put them outside the gap.", "cells": "The film is modelled by 6 periodic cells, with no surface, which were chosen from 11 for a low energy and a wide gap. First the learned potential PET-MAD-S 1.6 quenched them from the melt at a median rate of about 300 K/ps, with springs to keep hot anions from pairing. r²SCAN, in an earlier build of our DFT code, then aged each by keeping whichever of over 100 local disturbances lowered it, and r²SCAN+rVV10 relaxed it to zero stress. This record uses 2 of them.", "check_against_measurements": "This film and charge haven't been checked. In the method's main check, which it missed, singly charged ions' barriers in SiO₂ and As₂Se₃ were about a quarter too low. Six looser comparisons were from 56% too low to 31% too high, and four disputed or doubtful measurements were missed by factors of 2 to 9.", "known_errors": "Cells' barriers scatter by a median 21% of their mean. A missed chain leaves a barrier too high, and a missed site too low. Searched twice as hard from another seed, 11 barriers under 2.8 eV moved by a mean of 7% (37% at worst). Higher ones are usually too high: 11 moved by a mean of 12% (39% at worst), mostly downwards. The RPA, at r²SCAN's structures, differed from 113 full shells' barriers by a mean of 4%, and VASP's r²SCAN from 14 barriers by 1%. In cells four times as large, 9 barriers at charge +1 moved by a mean of 1.4%, and 3 other saddles weren't found again. Real films have rarer and deeper traps, and other defects, than a few small cells do.", "film_alone": {"atoms_in_a_cell": {"O": 63, "Sc": 42}, "density_g_per_cm3": 3.88, "r²SCAN_permittivity_at_Γ_as_a_median_of_three_cells": {"static": 20.17, "optical": 4.29}, "gap_at_Γ_eV": {"r²SCAN": 4.35, "r²SCAN+rVV10": 4.34, "PBEsol": 3.83, "HSE06": 5.58, "DD-PBE0": 6.14}}, "definitions": "A cell's barrier is the highest top on the lowest chain of hops found that takes the guest from its lowest site to a site at least 10 Å away, and counts from the lowest site. The search, in r²SCAN, pulled the guest from the low sites in many directions, ran elastic bands between some of them, converged the saddles that mattered, and relaxed to both sides of each. The other methods were run only at the first site and r²SCAN's one or two highest tops, so they can miss their own highest. It's that atom's own barrier, with no field and no other defect. The charge is the whole cell's, and the barrier has no correction for its images. The film's strain energy is that of its atoms as they stand, with the guest taken away, over the untouched film. Its lasting change compares the last site with the first, each emptied and relaxed. Two of the film's atoms count as bonded up to 0.33 Å over their covalent radii's sum, unless both are Si, Ge, B or P and they share two or more N, O or C neighbours. A bond is listed as broken or made only if their distance also changes by over 0.5 Å, and a metal's contacts with metals, Si or Ge aren't listed.", "this_charge's_mean_energy_over_the_stablest_at_mid-gap_eV": {"r²SCAN": 0.0, "HSE06": 0.0}, "mean_barrier_eV": {"r²SCAN": 1.99, "r²SCAN+rVV10": 2.0, "PBEsol": 1.71, "HSE06": 2.05, "DD-PBE0": 2.05}, "methods_spread_percent_of_r²SCAN's": 17, "methods_agree_on_the_cells'_order": true, "rates": {"about": "log₁₀ of the rate a second of such a move, from each method's mean barrier, with an assumed prefactor of 10¹³ a second, no field, and the film and the charge unchanged. An error of 0.2 eV is 1.5 powers of ten at 400 °C.", "100 °C": {"r²SCAN": -13.9, "r²SCAN+rVV10": -14.0, "PBEsol": -10.1, "HSE06": -14.7, "DD-PBE0": -14.7, "r²SCAN's_slowest_and_fastest_cells": [-16.3, -11.5]}, "400 °C": {"r²SCAN": -1.9, "r²SCAN+rVV10": -2.0, "PBEsol": 0.2, "HSE06": -2.3, "DD-PBE0": -2.3, "r²SCAN's_slowest_and_fastest_cells": [-3.2, -0.6]}}, "by_cell": {"cell 1": {"search": "222 pulls and 16 bands met 65 sites and 15 converged saddles, in 5,880 force calls, of which the last 3,981 gained little or nothing.", "barrier_eV": {"r²SCAN": 2.17, "r²SCAN+rVV10": 2.19, "PBEsol": 1.77, "HSE06": 2.19, "DD-PBE0": 2.19}, "r²SCAN": {"lowest_site": {"film's_bonds_changed": {"broken": {"Sc–O": 2}, "made": {"Sc–O": 3}}, "neighbours_Å": "O 2.00, O 2.00, O 2.04, O 2.11, Sc 2.79", "guest's_Bader_charge_e": 1.43, "cell's_moment_μB": 5.0, "guest's_Hirshfeld_moment_μB": 4.36, "highest_filled_level": {"over_the_film's_valence_edge_eV": 1.03, "share_on_the_guest": 0.57}, "film's_strain_energy_eV": 2.94, "atoms_within_3.6_Å_of_the_guest_xyz": "O -0.74 1.39 1.24; O -0.21 0.43 -1.95; O -0.45 -1.94 -0.42; O 2.09 -0.21 0.13; Sc 1.27 -1.39 -2.06; Sc 2.08 0.47 2.10; O 0.54 -0.58 2.91; Sc -1.52 0.26 2.74; O -3.02 -0.24 0.94; Sc -1.32 2.29 -1.93; Sc -2.25 -2.28 1.09; O 2.10 2.39 1.18; O 2.20 -2.66 -0.84; Sc -2.92 1.95 0.65; O -3.09 1.29 -1.31; O 0.66 3.00 -1.87"}, "highest_top": {"distance_from_the_lowest_site_Å": 3.9, "film's_bonds_changed_since_then": {"broken": {"Sc–O": 6}, "made": {"Sc–O": 7}}, "neighbours_Å": "O 1.85, O 1.92, O 1.99", "guest's_Bader_charge_e": 1.34, "cell's_moment_μB": 5.0, "guest's_Hirshfeld_moment_μB": 4.24, "highest_filled_level": {"over_the_film's_valence_edge_eV": 0.83, "share_on_the_guest": 0.52}, "lowest_empty_level": {"over_the_film's_valence_edge_eV": 3.43, "share_on_the_guest": 0.48}, "film's_strain_energy_eV": 3.36, "atoms_within_3.6_Å_of_the_guest_xyz": "O -1.76 -0.51 -0.31; O 1.49 0.80 0.90; O 0.90 -0.80 -1.58; O -0.46 2.08 -1.62; Sc 2.69 -0.07 -0.69; Sc -2.18 1.47 0.99; O 0.34 -2.28 1.60; Sc -1.11 -1.66 -2.04; Sc 1.48 -0.82 2.32; Sc 0.88 2.92 -0.30; O -0.70 2.81 1.12; O -1.92 0.28 2.51; O 2.18 1.55 -1.81; Sc 0.61 0.97 -3.03; Sc -2.74 -2.03 0.53; O 2.90 -1.63 0.98; O -1.07 -0.15 -3.37"}, "hops": [{"neighbours_at_the_top_Å": "O 1.96, O 1.97, O 2.00", "neighbours_there_Å": "O 2.01, O 2.03, O 2.07, O 2.18, O 2.26", "guest_moves_Å": 1.4, "film's_largest_move_Å": 0.5}, {"neighbours_at_the_top_Å": "O 1.85, O 1.92, O 1.99", "neighbours_there_Å": "O 1.96, O 2.02, O 2.04, O 2.05", "guest_moves_Å": 4.6, "film's_largest_move_Å": 1.6, "lesser_sites_passed": 7}, {"neighbours_at_the_top_Å": "O 1.85, O 1.87, O 1.94, O 2.50", "neighbours_there_Å": "O 2.01, O 2.02, O 2.05, O 2.18, O 2.25", "guest_moves_Å": 4.6, "film's_largest_move_Å": 1.2, "lesser_sites_passed": 3}, {"neighbours_at_the_top_Å": "O 1.93, O 2.00, O 2.23, O 2.30, O 2.31, O 2.63", "guest_moves_Å": 3.3, "film's_largest_move_Å": 1.6}], "film's_bonds_changed_at_the_end": {"broken": {"Sc–O": 13}, "made": {"Sc–O": 13}}, "lasting_change_in_the_film_eV": 0.21}}, "cell 2": {"search": "388 pulls and 16 bands met 71 sites and 16 converged saddles, in 8,713 force calls, of which the last 3,667 gained little or nothing.", "barrier_eV": {"r²SCAN": 1.82, "r²SCAN+rVV10": 1.82, "PBEsol": 1.64, "HSE06": 1.91, "DD-PBE0": 1.9}, "r²SCAN": {"lowest_site": {"film's_bonds_changed": {"broken": {"Sc–O": 3}, "made": {"Sc–O": 3}}, "neighbours_Å": "O 1.93, O 1.97, O 2.02, O 2.10", "guest's_Bader_charge_e": 1.41, "cell's_moment_μB": 5.0, "guest's_Hirshfeld_moment_μB": 4.32, "highest_filled_level": {"over_the_film's_valence_edge_eV": 0.91, "share_on_the_guest": 0.59}, "film's_strain_energy_eV": 3.11, "atoms_within_3.6_Å_of_the_guest_xyz": "O -0.42 1.79 0.59; O -0.44 -0.67 -1.80; O -0.94 -1.06 1.45; O 1.78 -0.85 0.72; Sc 0.88 -0.72 2.63; Sc 0.91 0.76 -2.86; Sc -2.25 0.30 -2.26; Sc 1.02 3.11 0.19; O 2.59 -0.15 -2.01; Sc -2.41 -2.21 0.71; Sc 1.94 -2.75 0.09; Sc 3.37 0.27 -0.23; O 2.69 1.99 0.59; O -2.99 1.56 -0.89; O 1.35 2.65 -1.86; O -0.88 1.78 -2.95; O -3.27 -1.14 -0.84; Sc -2.12 2.88 0.43"}, "highest_top": {"distance_from_the_lowest_site_Å": 10.7, "film's_bonds_changed_since_then": {"broken": {"Sc–O": 6}, "made": {"Sc–O": 9}}, "neighbours_Å": "O 1.94, O 1.95, O 2.09, O 2.27, O 2.56", "guest's_Bader_charge_e": 1.39, "cell's_moment_μB": 5.0, "guest's_Hirshfeld_moment_μB": 4.25, "highest_filled_level": {"over_the_film's_valence_edge_eV": 0.82, "share_on_the_guest": 0.55}, "film's_strain_energy_eV": 3.6, "atoms_within_3.6_Å_of_the_guest_xyz": "O -1.29 1.09 0.95; O 1.60 1.07 0.32; O 0.59 -1.28 -1.54; O 0.32 -1.83 1.30; O -0.72 1.20 -2.15; Sc 2.43 -0.30 -0.97; Sc -2.73 -0.23 0.31; Sc 0.44 2.50 1.36; O -2.09 -1.80 -0.93; Sc -0.46 -2.93 -0.26; Sc -1.24 -0.70 -2.67; O -2.47 -1.59 1.80; Sc -0.77 -1.53 3.00; O 3.07 -1.71 0.39; O 2.22 1.72 -2.19"}, "hops": [{"top_eV": 0.83, "neighbours_at_the_top_Å": "O 1.89, O 1.96, O 2.05, O 2.12, Sc 2.60", "next_site_eV": 0.55, "neighbours_there_Å": "O 1.87, O 1.97, O 2.04, O 2.10, Sc 2.53", "guest_moves_Å": 0.4, "film's_largest_move_Å": 1.5}, {"top_eV": 1.6, "top_is": "the highest point of a pull or a band, as no saddle converged", "neighbours_at_the_top_Å": "O 2.01, O 2.01, O 2.06, O 2.47, Sc 2.78", "next_site_eV": 1.04, "guest_moves_Å": 5.0, "film's_largest_move_Å": 0.6, "lesser_sites_passed": 2}, {"top_eV": 1.48, "neighbours_at_the_top_Å": "O 1.89, O 1.92, O 1.98, O 2.51", "next_site_eV": 0.46, "neighbours_there_Å": "O 1.98, O 2.00, O 2.11, O 2.13, O 2.59", "guest_moves_Å": 3.5, "film's_largest_move_Å": 0.5, "lesser_sites_passed": 2}, {"top_eV": 0.64, "neighbours_at_the_top_Å": "O 1.98, O 2.04, O 2.12, O 2.26, O 2.52", "next_site_eV": 0.03, "neighbours_there_Å": "O 1.98, O 2.07, O 2.09, O 2.13, O 2.49", "guest_moves_Å": 1.0, "film's_largest_move_Å": 1.6}, {"top_eV": 1.82, "neighbours_at_the_top_Å": "O 1.94, O 1.95, O 2.09, O 2.27, O 2.56", "next_site_eV": 1.49, "neighbours_there_Å": "O 1.92, O 1.96, O 1.98, O 2.22", "guest_moves_Å": 3.1, "film's_largest_move_Å": 1.4, "lesser_sites_passed": 3}], "film's_bonds_changed_at_the_end": {"broken": {"Sc–O": 6}, "made": {"Sc–O": 9}}, "lasting_change_in_the_film_eV": 0.85}}}, "doubts": ["Some of these results are doubtful; see the notes after them."], "notes_on_the_results": {"doubts": ["In cell 2 the guest leaves the film damaged, so a lower way probably exists, which may be a collective one."]}, "run_times": ["further relaxations at one charge, in r²SCAN at the searches' cutoff, in our DFT code, 2 runs (106 atoms): 108 to 141 s each on one H100.", "a stretch of the search for hops, in r²SCAN at the searches' cutoff, in our DFT code, 2 runs (106 atoms): 1,141 to 1,729 s each on one H100.", "bands that could complete a lower chain, in r²SCAN at the searches' cutoff, in our DFT code (106 atoms): 45 s on one H100.", "single points in r²SCAN, with the search for lower states, in our DFT code, 8 runs (105 to 106 atoms): 190 to 957 s each on 8 vCPUs (AMD EPYC 9755).", "single points in r²SCAN, then r²SCAN+rVV10, then PBEsol, with the search for lower states, in our DFT code, 4 runs (106 atoms): 247 to 712 s each on 8 vCPUs (AMD EPYC 9755).", "single points in HSE06, then DD-PBE0, with the search for lower states, in our DFT code, 4 runs (106 atoms): 26 to 33 s each on one H100.", "relaxations of the film with the guest taken out, in r²SCAN at the searches' cutoff, in our DFT code, 2 runs (105 atoms): 327 to 461 s each on 4 vCPUs (AMD EPYC 9755)."]}